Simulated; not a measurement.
{"series": "Ions by the loss of I from GeIX2, in the gas", "what_changes": "the ligand X", "about": "These values are gathered from the members' own records, and the series may have further members that aren't given here. A pair of members is compared in the methods that have both. The methods disagree on it if two put it in opposite orders, each by more than any stated margin, and it's otherwise too close to tell if one is within that margin. Signs are counted likewise. A percentage is null where the mean size is within the margin. Agreement between methods doesn't show that they're right.", "quantities": [{"quantity": "the threshold at 0 K of dissociative attachment, with the electron on what is lost, in eV", "methods_and_checks": ["A threshold is the least energy that an electron has to bring for the parts at rest, with no barrier or resonance calculated, and a negative one means that the step gives out energy. Single points in PySCF, in a triple-zeta basis with diffuse functions (quadruple zeta for CCSD(T)), on ωB97X-D3(BJ) structures, with a shared spin–orbit shift and, unless the value is vertical, zero-point energy. A member may never have been made. Each ion has the lowest form that any start reached. Other isomers weren't searched for, and may lie lower. Thresholds of attachment aren't checked against measurements."], "members": [{"member": "e⁻ + GeH2I → GeH2 + I⁻ (X = H)", "ωB97M-V": -1.23, "PBE0-D3(BJ)": -0.96, "r²SCAN-D4": -0.91, "B2GP-PLYP-D3(BJ)": -1.02, "CCSD(T)": -1.19}, {"member": "e⁻ + GeMe2I → GeMe2 + I⁻ (X = Me)", "note": "GeMe2 keeps 1 imaginary mode, of up to 65i cm⁻¹, which pushing the atoms that way didn't remove.", "ωB97M-V": -1.14, "PBE0-D3(BJ)": -0.88, "r²SCAN-D4": -0.86, "B2GP-PLYP-D3(BJ)": -0.94, "CCSD(T)": -1.1}, {"member": "e⁻ + GeCl2I → GeCl2 + I⁻ (X = Cl)", "ωB97M-V": -2.28, "PBE0-D3(BJ)": -2.03, "r²SCAN-D4": -2.01, "B2GP-PLYP-D3(BJ)": -2.08, "CCSD(T)": -2.23}, {"member": "e⁻ + GeBr2I → GeBr2 + I⁻ (X = Br)", "ωB97M-V": -2.16, "PBE0-D3(BJ)": -1.93, "r²SCAN-D4": -1.93, "B2GP-PLYP-D3(BJ)": -1.98, "CCSD(T)": -2.13}], "agreement": {"margin": 0.05, "all methods": {"on_each_member's_sign": {"agree": 4, "disagree": 0}, "on_each_pair's_order": {"agree": 5, "disagree": 0, "too_close_to_tell": 1}}, "PBE0-D3(BJ) against ωB97M-V": {"on_each_member's_sign": {"agree": 4, "disagree": 0}, "on_each_pair's_order": {"agree": 6, "disagree": 0}, "mean_difference": 0.253, "mean_absolute_difference_as_percent_of_the_mean_size": 14.8, "mean_absolute_difference_in_changes_between_members_as_percent_of_their_mean_size": 3.0}, "r²SCAN-D4 against ωB97M-V": {"on_each_member's_sign": {"agree": 4, "disagree": 0}, "on_each_pair's_order": {"agree": 5, "disagree": 0, "too_close_to_tell": 1}, "mean_difference": 0.275, "mean_absolute_difference_as_percent_of_the_mean_size": 16.2, "mean_absolute_difference_in_changes_between_members_as_percent_of_their_mean_size": 6.4}, "B2GP-PLYP-D3(BJ) against ωB97M-V": {"on_each_member's_sign": {"agree": 4, "disagree": 0}, "on_each_pair's_order": {"agree": 6, "disagree": 0}, "mean_difference": 0.197, "mean_absolute_difference_as_percent_of_the_mean_size": 11.6, "mean_absolute_difference_in_changes_between_members_as_percent_of_their_mean_size": 2.1}, "CCSD(T) against ωB97M-V": {"on_each_member's_sign": {"agree": 4, "disagree": 0}, "on_each_pair's_order": {"agree": 6, "disagree": 0}, "mean_difference": 0.04, "mean_absolute_difference_as_percent_of_the_mean_size": 2.3, "mean_absolute_difference_in_changes_between_members_as_percent_of_their_mean_size": 1.4}}}, {"quantity": "the threshold at 0 K of dissociative ionisation, in eV", "methods_and_checks": ["A threshold is the least energy that an electron has to bring for the parts at rest, with no barrier or resonance calculated, and a negative one means that the step gives out energy. Single points in PySCF, in a triple-zeta basis with diffuse functions (quadruple zeta for CCSD(T)), on ωB97X-D3(BJ) structures, with a shared spin–orbit shift and, unless the value is vertical, zero-point energy. A member may never have been made. Each ion has the lowest form that any start reached. Other isomers weren't searched for, and may lie lower. The check that follows covers only the members that are marked as within it. On 16 measured thresholds of dissociative ionisation (of halomethanes, three hydrides and three carbonyls), ωB97M-V is off by a mean of 0.25 eV (2.1%), which passes the limit of 3% that was set beforehand, as do its trends."], "members": [{"member": "e⁻ + GeH2I → GeH2⁺ (as loosely held pieces) + I + 2 e⁻ (X = H)", "note": "GeH2⁺ has 2 stretched or broken Ge–H bonds (2.19 Å) and 1 new H–H contact at a bonding distance (0.77 Å). Without the long bonds, its pieces are Ge (Hirshfeld charge +0.82) and H2 (Hirshfeld charge +0.18). So this value isn't comparable with an intact ion's.", "ωB97M-V": 10.43, "PBE0-D3(BJ)": 10.81, "r²SCAN-D4": 11.0, "B2GP-PLYP-D3(BJ)": 10.63, "CCSD(T)": 10.64}, {"member": "e⁻ + GeMe2I → GeMe2⁺ + I + 2 e⁻ (X = Me)", "ωB97M-V": 9.62, "PBE0-D3(BJ)": 9.82, "r²SCAN-D4": 9.87, "B2GP-PLYP-D3(BJ)": 9.78, "CCSD(T)": 9.79}, {"member": "e⁻ + GeCl2I → GeCl2⁺ + I + 2 e⁻ (X = Cl)", "ωB97M-V": 10.78, "PBE0-D3(BJ)": 10.97, "r²SCAN-D4": 10.98, "B2GP-PLYP-D3(BJ)": 10.92, "CCSD(T)": 10.87}, {"member": "e⁻ + GeBr2I → GeBr2⁺ + I + 2 e⁻ (X = Br)", "ωB97M-V": 10.4, "PBE0-D3(BJ)": 10.58, "r²SCAN-D4": 10.58, "B2GP-PLYP-D3(BJ)": 10.51, "CCSD(T)": 10.47}], "agreement": {"margin": 0.05, "all methods": {"on_each_member's_sign": {"agree": 4, "disagree": 0}, "on_each_pair's_order": {"agree": 4, "disagree": 0, "too_close_to_tell": 2}}, "PBE0-D3(BJ) against ωB97M-V": {"on_each_member's_sign": {"agree": 4, "disagree": 0}, "on_each_pair's_order": {"agree": 5, "disagree": 0, "too_close_to_tell": 1}, "mean_difference": 0.238, "mean_absolute_difference_as_percent_of_the_mean_size": 2.3, "mean_absolute_difference_in_changes_between_members_as_percent_of_their_mean_size": 17.4}, "r²SCAN-D4 against ωB97M-V": {"on_each_member's_sign": {"agree": 4, "disagree": 0}, "on_each_pair's_order": {"agree": 4, "disagree": 0, "too_close_to_tell": 2}, "mean_difference": 0.3, "mean_absolute_difference_as_percent_of_the_mean_size": 2.9, "mean_absolute_difference_in_changes_between_members_as_percent_of_their_mean_size": 34.8}, "B2GP-PLYP-D3(BJ) against ωB97M-V": {"on_each_member's_sign": {"agree": 4, "disagree": 0}, "on_each_pair's_order": {"agree": 5, "disagree": 0, "too_close_to_tell": 1}, "mean_difference": 0.153, "mean_absolute_difference_as_percent_of_the_mean_size": 1.5, "mean_absolute_difference_in_changes_between_members_as_percent_of_their_mean_size": 8.3}, "CCSD(T) against ωB97M-V": {"on_each_member's_sign": {"agree": 4, "disagree": 0}, "on_each_pair's_order": {"agree": 5, "disagree": 0, "too_close_to_tell": 1}, "mean_difference": 0.135, "mean_absolute_difference_as_percent_of_the_mean_size": 1.3, "mean_absolute_difference_in_changes_between_members_as_percent_of_their_mean_size": 14.2}}}, {"quantity": "the threshold at 0 K of dissociative attachment, with the electron on what remains, in eV", "methods_and_checks": ["A threshold is the least energy that an electron has to bring for the parts at rest, with no barrier or resonance calculated, and a negative one means that the step gives out energy. Single points in PySCF, in a triple-zeta basis with diffuse functions (quadruple zeta for CCSD(T)), on ωB97X-D3(BJ) structures, with a shared spin–orbit shift and, unless the value is vertical, zero-point energy. A member may never have been made. Each ion has the lowest form that any start reached. Other isomers weren't searched for, and may lie lower. Thresholds of attachment aren't checked against measurements."], "members": [{"member": "e⁻ + GeH2I → GeH2⁻ + I (X = H)", "ωB97M-V": 0.68, "PBE0-D3(BJ)": 0.85, "r²SCAN-D4": 0.8, "B2GP-PLYP-D3(BJ)": 0.87, "CCSD(T)": 0.69}, {"member": "e⁻ + GeMe2I → GeMe2⁻ + I (X = Me)", "ωB97M-V": 1.32, "PBE0-D3(BJ)": 1.51, "r²SCAN-D4": 1.45, "B2GP-PLYP-D3(BJ)": 1.48, "CCSD(T)": 1.3}, {"member": "e⁻ + GeCl2I → GeCl2⁻ + I (X = Cl)", "ωB97M-V": -0.77, "PBE0-D3(BJ)": -0.54, "r²SCAN-D4": -0.53, "B2GP-PLYP-D3(BJ)": -0.59, "CCSD(T)": -0.72}, {"member": "e⁻ + GeBr2I → GeBr2⁻ + I (X = Br)", "ωB97M-V": -0.86, "PBE0-D3(BJ)": -0.61, "r²SCAN-D4": -0.61, "B2GP-PLYP-D3(BJ)": -0.66, "CCSD(T)": -0.83}], "agreement": {"margin": 0.05, "all methods": {"on_each_member's_sign": {"agree": 4, "disagree": 0}, "on_each_pair's_order": {"agree": 6, "disagree": 0}}, "PBE0-D3(BJ) against ωB97M-V": {"on_each_member's_sign": {"agree": 4, "disagree": 0}, "on_each_pair's_order": {"agree": 6, "disagree": 0}, "mean_difference": 0.21, "mean_absolute_difference_as_percent_of_the_mean_size": 23.1, "mean_absolute_difference_in_changes_between_members_as_percent_of_their_mean_size": 3.5}, "r²SCAN-D4 against ωB97M-V": {"on_each_member's_sign": {"agree": 4, "disagree": 0}, "on_each_pair's_order": {"agree": 6, "disagree": 0}, "mean_difference": 0.185, "mean_absolute_difference_as_percent_of_the_mean_size": 20.4, "mean_absolute_difference_in_changes_between_members_as_percent_of_their_mean_size": 6.3}, "B2GP-PLYP-D3(BJ) against ωB97M-V": {"on_each_member's_sign": {"agree": 4, "disagree": 0}, "on_each_pair's_order": {"agree": 6, "disagree": 0}, "mean_difference": 0.182, "mean_absolute_difference_as_percent_of_the_mean_size": 20.1, "mean_absolute_difference_in_changes_between_members_as_percent_of_their_mean_size": 1.6}, "CCSD(T) against ωB97M-V": {"on_each_member's_sign": {"agree": 4, "disagree": 0}, "on_each_pair's_order": {"agree": 6, "disagree": 0}, "mean_difference": 0.0175, "mean_absolute_difference_as_percent_of_the_mean_size": 3.0, "mean_absolute_difference_in_changes_between_members_as_percent_of_their_mean_size": 2.9}}}]}